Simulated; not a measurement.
{"formula": "La9In3N2", "space_group": "P-3m1", "property": "electric field gradients and quadrupole couplings", "method": {"name": "r²SCAN", "program": "dft", "known_error": "These runs use the DFT code's usual PAW data, as the ground state did."}, "notes": ["The gradients are for atoms at rest. Vzz is the tensor's principal value of largest size. A coupling is the size of eQVzz/h, for the isotope's tabulated quadrupole moment Q (Stone, IAEA, INDC(NDS)-0833, 2021). A site's number counts its element's sites in the structure's order.", "Spin–orbit coupling is left out, which can move the gradients at and beside In. In our tests it moved some heavy elements' by next to nothing, and Bi's in Bi₂Se₃ by over half.", "The gradients are those of the magnetic state, whose order, uneven filling of the orbitals or slight distortion can give a site a gradient or an asymmetry that the structure's symmetry forbids. Where it makes a site's atoms differ, the largest is given. An NQR line leaves out the hyperfine field of that order, which would split it."], "caution": "Some of these results are doubtful; see the notes after them.", "structure": {"cell": {"a": 7.26, "c": 8.89}, "sites": [["La", "3e", 0.5, 0, 0], ["La", "6i", 0.1718, 0.8282, 0.3278], ["In", "1a", 0, 0, 0], ["In", "2d", "1/3", "2/3", 0.6662], ["N", "2d", "1/3", "2/3", 0.1715]], "relaxed_in": "r²SCAN", "starting_structure": "a calculated one from the Alexandria database"}, "values": {"sites": {"La1": {"Vzz_1e21_V_per_m2": -21.1, "asymmetry": 0.02, "isotope": "139La", "quadrupole_coupling_size_MHz": 105, "highest_NQR_line_MHz": 22.6}, "La2": {"Vzz_1e21_V_per_m2": -2.7, "asymmetry": 0.19, "isotope": "139La", "quadrupole_coupling_size_MHz": 13.4, "highest_NQR_line_MHz": 2.87}, "In1": {"Vzz_1e21_V_per_m2": 0.8, "asymmetry": 0.0, "Vzz_axis": "along c", "isotope": "115In", "quadrupole_coupling_size_MHz": 14.9, "highest_NQR_line_MHz": 2.49}, "In2": {"Vzz_1e21_V_per_m2": -0.54, "asymmetry": 0.0, "Vzz_axis": "along c", "isotope": "115In", "quadrupole_coupling_size_MHz": 10.1, "highest_NQR_line_MHz": 1.68}, "N": {"Vzz_1e21_V_per_m2": 0.0}}}, "ground_state": {"method": "r²SCAN", "program": "dft", "energy_above_hull_meV_per_atom": 34, "magnetic_order": "ferromagnetic", "kind_of_order_is_decided_in_this_method": false}, "notes_on_the_results": {"notes": ["At In1, a coarser mesh of k-points changes the gradient by 7%.", "At N, Vzz is under 0.005 in size, and is counted as zero.", "At La1 and La2, a coarser mesh of k-points may change the gradient by up to a quarter, or by 0.04 × 10²¹ V/m² where it is small.", "The remaining notes are on the crystal's structure and ground state.", "The magnetic order is undecided, since a rougher run with opposed spins, which are slight within the atomic spheres, ended near or below parallel spins and wasn't followed up. DFT often gives a metal weak moments that the real one lacks, so this one's may not be real."]}, "run_times": {"this_property": ["r²SCAN single point with electric field gradients (14 atoms, 525 k-points, spin-polarised): 2.2 min on 16 vCPUs (Intel Xeon).", "r²SCAN single point with electric field gradients on a coarser k-mesh as a check (14 atoms, 288 k-points, spin-polarised): 8.1 min on 4 vCPUs (Intel Xeon).", "Together these used 68 vCPU-minutes."]}}